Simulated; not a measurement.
{"formula": "CaSn(BO3)2", "space_group": "R-3", "property": "effective masses", "method": {"name": "r²SCAN without spin–orbit coupling or phonons, as the bare bands' conductivity masses, averaged over each edge's carriers at 300 K", "program": "The DFT code and BoltzTraP2 26.3.1"}, "notes": ["A carrier's mass is the harmonic mean over directions.", "The distance to the next band is the least at one k-point, among the states within 0.1 eV of the edge.", "Coordinates of k are in the reciprocal axes of the conventional cell.", "The remaining notes are on the crystal's structure and ground state.", "The gap in r²SCAN is typically 20 to 30% too narrow, by our tests."], "caution": "Some of these results are doubtful; see the notes after them.", "values": {"electron_mass_mₑ": 0.72, "electron_masses_by_direction_mₑ": {"in the ab plane": 0.59, "along c": 1.3}, "electron_density_of_states_mass_mₑ": 0.73, "effective_density_of_conduction_states_at_300_K_per_cm3": 1.6e+19, "conduction_bottom_at": "Γ", "distance_to_the_next_conduction_band_eV": 2.68, "hole_mass_mₑ": 3.3, "hole_masses_by_direction_mₑ": {"in the ab plane": 2.5, "along c": 9.3}, "hole_density_of_states_mass_mₑ": 9.8, "effective_density_of_valence_states_at_300_K_per_cm3": 7.7e+20, "valence_top_at": "zone-boundary point k = (0.5, 0, 0.5)", "distance_to_the_next_valence_band_eV": 0.02}, "structure": {"cell": {"a": 4.867, "c": 16.107}, "sites": [["Ca", "3a", 0, 0, 0], ["Sn", "3b", 0, 0, 0.5], ["B", "6c", 0, 0, 0.2395], ["O", "18f", 0.0291, 0.733, 0.2419]], "relaxed_in": "r²SCAN", "starting_structure": "a measured one from the Crystallography Open Database"}, "ground_state": {"method": "r²SCAN", "program": "dft", "energy_above_hull_meV_per_atom": 0, "magnetic_order": "none"}, "notes_on_the_results": {"on_the_method": {"known_error": "We have no test on bands as narrow as its holes', whose masses depend strongly on the functional, and whose real carriers often hop as small polarons, while in our tests the electrons' masses of 12 semiconductors were 8% off HSE06's."}}, "run_times": {"this_property": ["r²SCAN single point with band energies (10 atoms, 98 k-points, bands at 114 k-points): 8 s on 4 vCPUs (AMD EPYC).", "r²SCAN single point with band energies, 4 runs (10 atoms, 98 k-points): from 5 s (bands at 301 k-points) to 9 s (bands at 265 k-points) on 16 vCPUs, summing to 26 s.", "BoltzTraP2, band interpolation and Boltzmann transport (10 atoms, 4 bands, 640 irreducible k-points): 11 s on 4 vCPUs (AMD EPYC).", "Together these used 8.2 vCPU-minutes."]}}